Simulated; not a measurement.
{"formula": "La3Ni3Ga2", "space_group": "Cmcm", "property": "plasma frequency and Fermi velocity", "method": {"name": "r²SCAN", "program": "The DFT code and BoltzTraP2 26.3.1", "known_error": "In our tests on 28 metals, its plasma frequencies missed the measured ones by 13% in the median and were mostly too high, most of all in the magnets Fe and FeSn, at 1.7 and 2.6 times the measured."}, "notes": ["BoltzTraP2 interpolated the bands from 836 irreducible k-points. The sums over the Fermi surface are at 300 K, without spin–orbit coupling. The plasma frequency is Drude's, unscreened. All electrons are taken to have one mean free path λ, which isn't calculated. Correlations that make electrons heavier are left out.", "These are the figures of the magnetic order that is given, and can change much with that order."], "caution": "The crystal's structure or ground state is in some doubt; see the notes after the results.", "values": {"plasma_frequency_eV": 2.63, "rms_fermi_velocity_1e5_m_per_s": 2.79, "resistivity_times_mean_free_path_1e-16_ohm_m2": 21.3, "lowest_plasma_frequency_eV": 1.98, "highest_plasma_frequency_eV": 3.1, "resistivity_times_mean_free_path_along_best_axis_1e-16_ohm_m2": 16.0, "resistivity_times_mean_free_path_along_worst_axis_1e-16_ohm_m2": 37.1, "spin_polarisation_of_current_percent": 14}, "structure": {"cell": {"a": 4.211, "b": 11.473, "c": 13.677}, "sites": [["La", "4c", 0, 0.1415, 0.25], ["La", "8f", 0, 0.4233, 0.1115], ["Ni", "4c", 0, 0.8095, 0.25], ["Ni", "8f", 0, 0.108, 0.036], ["Ga", "8f", 0, 0.2835, 0.5799]], "relaxed_in": "r²SCAN", "starting_structure": "a calculated one from the Alexandria database"}, "ground_state": {"method": "r²SCAN", "program": "dft", "energy_above_hull_meV_per_atom": 62, "magnetic_order": "ferromagnetic", "kind_of_order_is_decided_in_this_method": false}, "notes_on_the_results": {"notes": ["The plasma frequency is 3.10 eV along a, 2.69 along c and 1.98 along b, with a root mean square of 2.63.", "The resistivity times λ is 16.0 × 10⁻¹⁶ Ω m² along a, 19.6 along c and 37.1 along b, with a harmonic mean of 21.3.", "The mean plasma frequency is 1.99 eV for the majority spin and 1.72 eV for the minority spin, which add in squares. In these sums the two spins have 0.40 and 0.30 states per eV and atom, with root-mean-square velocities of 2.80 and 2.78 × 10⁵ m/s. With one relaxation time, the current's spin polarisation is 14%, in favour of the majority spin.", "The remaining notes are on the crystal's structure and ground state.", "The magnetic order is undecided, since a rougher run with opposed spins, which are slight within the atomic spheres, ended near or below parallel spins and wasn't followed up. DFT often gives a metal weak moments that the real one lacks, so this one's may not be real."]}, "run_times": {"this_property": ["r²SCAN single point with band energies, 8 runs (16 atoms, 288 k-points, spin-polarised): from 92 s (bands at 134 k-points) to 4.0 min (bands at 418 k-points) on 16 vCPUs, summing to 19 min.", "BoltzTraP2, band interpolation and Boltzmann transport, 4 runs (16 atoms): from 3 s (21 bands, 54 irreducible k-points) to 10 s (23 bands, 836 irreducible k-points) on 4 vCPUs (AMD EPYC), summing to 22 s.", "Together these used 5.2 vCPU-hours."]}}